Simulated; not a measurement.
{"series": "ZrO2 with n Ti on cation sites, in a cell of 32 formula units, as a (111) film at +2% strain", "what_changes": "the number n", "about": "These values are gathered from the members' own records, and the series may have further members that aren't given here. A pair of members is compared in the methods that have both. The methods disagree on it if two put it in opposite orders, each by more than any stated margin, and it's otherwise too close to tell if one is within that margin. Signs are counted likewise. A percentage is null where the mean size is within the margin. Agreement between methods doesn't show that they're right.", "quantities": [{"quantity": "the monoclinic (P2₁/c) phase's energy over that of the polar phase in the film's named orientation, in meV per formula unit", "methods_and_checks": ["DFT, from structures that the learned potential PET-MAD proposed. Each semilocal functional has its own relaxations, and any other method is a single point on those of r²SCAN+rVV10. A film is a bulk cell, strained from its own composition's stress-free polar phase. This phase takes its lowest orientation on that plane in r²SCAN+rVV10, while the polar one that it's set against isn't turned. The other methods mostly keep that orientation, which needn't be their lowest. The nearest checks against measurements follow, for r²SCAN+rVV10. The tetragonal phase's energy over the monoclinic's at 0 K, against the heats of that change in hot HfO2 and ZrO2: 28% too high on 2 values (mark 30%); the change is 98% off. This missed our marks. Whether the dopants with which one lab found a high remanent polarisation (Y, La, Sr, Ba, Nd, Sm and Er) favour polar over monoclinic HfO2, at 6.25%, more than those with a low one (Al, Ga, In, Mg, Co and Ni): 42 of 42 pairs go the right way. This met our marks. The order within either group wasn't tested. Which way HfO2's phases move with more Y, Sr, Ba, Mg or Ce, against experiment: 5 of 6 go the right way. This met our marks. The wrong one is Mg's."], "members": [{"member": "n = 0 (Zr32O64)", "r²SCAN+rVV10": -13.9, "r²SCAN": -16.3, "PBEsol": -21.0, "LDA": -15.9, "HSE06": -16.4}, {"member": "n = 2 (Zr30Ti2O64)", "r²SCAN+rVV10": -10.3, "r²SCAN": -12.3, "PBEsol": -18.5, "LDA": -15.3, "HSE06": -7.5}, {"member": "n = 4 (Zr28Ti4O64)", "note": "Its own record lists a doubt. The cell that is listed as the polar phase is strongly distorted, and lies 25% of the way to the tetragonal phase.", "r²SCAN": -8.2, "PBEsol": -17.8, "LDA": -16.9, "HSE06": 1.8}]}, {"quantity": "the tetragonal (P4₂/nmc) phase's energy over that of the polar phase in the film's named orientation, in meV per formula unit", "methods_and_checks": ["DFT, from structures that the learned potential PET-MAD proposed. Each semilocal functional has its own relaxations, and any other method is a single point on those of r²SCAN+rVV10. A film is a bulk cell, strained from its own composition's stress-free polar phase. This phase takes its lowest orientation on that plane in r²SCAN+rVV10, while the polar one that it's set against isn't turned. The other methods mostly keep that orientation, which needn't be their lowest. The nearest checks against measurements follow, for r²SCAN+rVV10. The tetragonal phase's energy over the monoclinic's at 0 K, against the heats of that change in hot HfO2 and ZrO2: 28% too high on 2 values (mark 30%); the change is 98% off. This missed our marks. Whether the dopants with which one lab found a high remanent polarisation (Y, La, Sr, Ba, Nd, Sm and Er) favour polar over monoclinic HfO2, at 6.25%, more than those with a low one (Al, Ga, In, Mg, Co and Ni): 42 of 42 pairs go the right way. This met our marks. The order within either group wasn't tested. Which way HfO2's phases move with more Y, Sr, Ba, Mg or Ce, against experiment: 5 of 6 go the right way. This met our marks. The wrong one is Mg's."], "members": [{"member": "n = 0 (Zr32O64)", "r²SCAN+rVV10": 19.9, "r²SCAN": 21.9, "PBEsol": 19.9, "LDA": 10.3, "HSE06": 24.1}, {"member": "n = 2 (Zr30Ti2O64)", "r²SCAN+rVV10": 4.8, "r²SCAN": 5.2, "PBEsol": 5.0, "LDA": -1.1, "HSE06": 5.9}, {"member": "n = 4 (Zr28Ti4O64)", "note": "Its own record lists a doubt. The cell that is listed as the polar phase is strongly distorted, and lies 25% of the way to the tetragonal phase. The cell that is listed as tetragonal is so only on average. It has distorted with the cell's own period, and only 50% of the Hf and Zr that could have eight bonds keep them. An undistorted tetragonal phase would lie higher.", "r²SCAN": -1.8, "PBEsol": 0.3, "LDA": -2.0, "HSE06": 1.0}]}, {"quantity": "the best-oriented polar phase's energy over that of the polar phase in the film's named orientation, in meV per formula unit", "methods_and_checks": ["DFT, from structures that the learned potential PET-MAD proposed. Each semilocal functional has its own relaxations, and any other method is a single point on those of r²SCAN+rVV10. A film is a bulk cell, strained from its own composition's stress-free polar phase. This phase takes its lowest orientation on that plane in r²SCAN+rVV10, while the polar one that it's set against isn't turned. The other methods mostly keep that orientation, which needn't be their lowest. The nearest checks against measurements follow, for r²SCAN+rVV10. The tetragonal phase's energy over the monoclinic's at 0 K, against the heats of that change in hot HfO2 and ZrO2: 28% too high on 2 values (mark 30%); the change is 98% off. This missed our marks. Whether the dopants with which one lab found a high remanent polarisation (Y, La, Sr, Ba, Nd, Sm and Er) favour polar over monoclinic HfO2, at 6.25%, more than those with a low one (Al, Ga, In, Mg, Co and Ni): 42 of 42 pairs go the right way. This met our marks. The order within either group wasn't tested. Which way HfO2's phases move with more Y, Sr, Ba, Mg or Ce, against experiment: 5 of 6 go the right way. This met our marks. The wrong one is Mg's."], "members": [{"member": "n = 0 (Zr32O64)", "r²SCAN+rVV10": 0.0, "r²SCAN": 0.0, "PBEsol": 0.0, "HSE06": 0.0}, {"member": "n = 2 (Zr30Ti2O64)", "r²SCAN+rVV10": 0.0, "r²SCAN": 0.0, "PBEsol": 0.0, "HSE06": 0.0}, {"member": "n = 4 (Zr28Ti4O64)", "note": "Its own record lists a doubt. The cell that is listed as the polar phase is strongly distorted, and lies 25% of the way to the tetragonal phase. The cell that is listed as the best-oriented polar phase is strongly distorted, and lies 25% of the way to the tetragonal phase.", "r²SCAN+rVV10": 0.0, "r²SCAN": 0.0, "PBEsol": 0.0, "HSE06": 0.0}]}, {"quantity": "the polar phase's gap, in eV", "methods_and_checks": ["DFT, from structures that the learned potential PET-MAD proposed. Each semilocal functional has its own relaxations, and any other method is a single point on those of r²SCAN+rVV10. A film is a bulk cell, strained from its own composition's stress-free polar phase. The gap counts a defect's level. The nearest checks against measurements follow. The HSE06 gap, against a film of Hf0.5Zr0.5O2: 6% too high on 1 value (mark 10%). This met our marks."], "members": [{"member": "n = 0 (Zr32O64)", "r²SCAN+rVV10": 4.38, "r²SCAN": 4.41, "PBEsol": 3.86, "LDA": 3.86, "HSE06": 5.5}, {"member": "n = 2 (Zr30Ti2O64)", "r²SCAN+rVV10": 3.45, "r²SCAN": 3.5, "PBEsol": 3.04, "LDA": 3.01, "HSE06": 4.72}, {"member": "n = 4 (Zr28Ti4O64)", "note": "Its own record lists a doubt. The cell that is listed as the polar phase is strongly distorted, and lies 25% of the way to the tetragonal phase.", "r²SCAN+rVV10": 3.5, "r²SCAN": 3.57, "PBEsol": 3.08, "LDA": 2.93, "HSE06": 4.77}], "agreement": {"margin": 0.03, "all methods": {"on_each_member's_sign": {"agree": 3, "disagree": 0}, "on_each_pair's_order": {"agree": 2, "disagree": 1}}, "r²SCAN against r²SCAN+rVV10": {"on_each_member's_sign": {"agree": 3, "disagree": 0}, "on_each_pair's_order": {"agree": 3, "disagree": 0}, "mean_difference": 0.05, "mean_absolute_difference_as_percent_of_the_mean_size": 1.3, "mean_absolute_difference_in_changes_between_members_as_percent_of_their_mean_size": 4.3}, "PBEsol against r²SCAN+rVV10": {"on_each_member's_sign": {"agree": 3, "disagree": 0}, "on_each_pair's_order": {"agree": 3, "disagree": 0}, "mean_difference": -0.45, "mean_absolute_difference_as_percent_of_the_mean_size": 11.9, "mean_absolute_difference_in_changes_between_members_as_percent_of_their_mean_size": 11.8}, "LDA against r²SCAN+rVV10": {"on_each_member's_sign": {"agree": 3, "disagree": 0}, "on_each_pair's_order": {"agree": 2, "disagree": 1}, "mean_difference": -0.51, "mean_absolute_difference_as_percent_of_the_mean_size": 13.5, "mean_absolute_difference_in_changes_between_members_as_percent_of_their_mean_size": 14.0}, "HSE06 against r²SCAN+rVV10": {"on_each_member's_sign": {"agree": 3, "disagree": 0}, "on_each_pair's_order": {"agree": 3, "disagree": 0}, "mean_difference": 1.22, "mean_absolute_difference_as_percent_of_the_mean_size": 32.3, "mean_absolute_difference_in_changes_between_members_as_percent_of_their_mean_size": 16.1}}}, {"quantity": "the barrier to uniform reversal by the tetragonal structure, in meV per formula unit", "methods_and_checks": ["DFT, from structures that the learned potential PET-MAD proposed. Each semilocal functional has its own relaxations, and any other method is a single point on those of r²SCAN+rVV10. A film is a bulk cell, strained from its own composition's stress-free polar phase. A barrier is its top over the starting state, so it leaves out the larger climb from any lower structure on the way. Barriers have no measured values. The nearest checks against measurements follow, for r²SCAN+rVV10. The steepest slope of a uniform reversal's energy against its polarisation, on the route where it's least, against the coercive fields along c of (111) HfO2 films with Ce, Y or Zr: 7.7 times as large on 5 values (mark 50%). This missed our marks. Films switch by nuclei and moving walls."], "members": [{"member": "n = 0 (Zr32O64)", "r²SCAN+rVV10": 29.3, "r²SCAN": 27.6, "PBEsol": 29.3, "LDA": 28.4, "HSE06": 27.6}, {"member": "n = 2 (Zr30Ti2O64)", "r²SCAN+rVV10": 32.2, "r²SCAN": 29.8, "PBEsol": 32.0, "LDA": 32.8, "HSE06": 32.4}, {"member": "n = 4 (Zr28Ti4O64)", "note": "Its own record lists a doubt. The cell that is listed as the polar phase is strongly distorted, and lies 25% of the way to the tetragonal phase.", "r²SCAN": 28.5, "PBEsol": 29.6, "LDA": 28.9, "HSE06": 34.6}]}, {"quantity": "the barrier to uniform reversal across the cation planes, in meV per formula unit", "methods_and_checks": ["DFT, from structures that the learned potential PET-MAD proposed. Each semilocal functional has its own relaxations, and any other method is a single point on those of r²SCAN+rVV10. A film is a bulk cell, strained from its own composition's stress-free polar phase. A barrier is its top over the starting state, so it leaves out the larger climb from any lower structure on the way. Barriers have no measured values. The nearest checks against measurements follow, for r²SCAN+rVV10. The steepest slope of a uniform reversal's energy against its polarisation, on the route where it's least, against the coercive fields along c of (111) HfO2 films with Ce, Y or Zr: 7.7 times as large on 5 values (mark 50%). This missed our marks. Films switch by nuclei and moving walls."], "members": [{"member": "n = 0 (Zr32O64)", "r²SCAN+rVV10": 149.7, "r²SCAN": 162.0, "PBEsol": 153.0, "LDA": 153.9, "HSE06": 182.6}, {"member": "n = 2 (Zr30Ti2O64)", "r²SCAN+rVV10": 146.8, "r²SCAN": 162.9, "PBEsol": 146.8, "LDA": 143.9, "HSE06": 183.0}, {"member": "n = 4 (Zr28Ti4O64)", "note": "Its own record lists a doubt. The cell that is listed as the polar phase is strongly distorted, and lies 25% of the way to the tetragonal phase. In r²SCAN, the reversed state of the route across the cation planes distorted past our own limits for counting it as that phase, or changed its variant.", "PBEsol": 135.8, "LDA": 126.0, "HSE06": 181.1}]}, {"quantity": "the barrier on the lowest free path found, in meV per formula unit", "methods_and_checks": ["DFT, from structures that the learned potential PET-MAD proposed. Each semilocal functional has its own relaxations, and any other method is a single point on those of r²SCAN+rVV10. A film is a bulk cell, strained from its own composition's stress-free polar phase. A barrier is its top over the starting state, so it leaves out the larger climb from any lower structure on the way. On a free path the rows of atoms needn't reverse in step, so its barrier depends on the cell's size. The main method is r²SCAN+rVV10. The other methods have only the saddle that is highest in the main one. Barriers have no measured values. The nearest checks against measurements follow, for r²SCAN+rVV10. The steepest slope of a uniform reversal's energy against its polarisation, on the route where it's least, against the coercive fields along c of (111) HfO2 films with Ce, Y or Zr: 7.7 times as large on 5 values (mark 50%). This missed our marks. Films switch by nuclei and moving walls."], "members": [{"member": "n = 0 (Zr32O64)", "r²SCAN+rVV10": 26.0, "r²SCAN": 24.4, "PBEsol": 25.5, "LDA": 24.6, "HSE06": 24.2}, {"member": "n = 2 (Zr30Ti2O64)", "r²SCAN+rVV10": 13.7, "r²SCAN": 10.9, "PBEsol": 14.1, "LDA": 14.7, "HSE06": 11.2}, {"member": "n = 4 (Zr28Ti4O64)", "note": "Its own record lists a doubt. The cell that is listed as the polar phase is strongly distorted, and lies 25% of the way to the tetragonal phase. In LDA no saddle was found near the free path's top, so it has no value there.", "r²SCAN": 2.8, "PBEsol": 3.5, "HSE06": 4.5}]}, {"quantity": "the polarisation that reverses by the tetragonal structure, in μC/cm²", "methods_and_checks": ["DFT, from structures that the learned potential PET-MAD proposed. Each semilocal functional has its own relaxations, and any other method is a single point on those of r²SCAN+rVV10. A film is a bulk cell, strained from its own composition's stress-free polar phase. The nearest checks against measurements follow, for r²SCAN+rVV10. The polarisation by the tetragonal route, against spontaneous ones inferred from Y-doped HfO2 films: 12% off on 3 values (mark 20%). This met our marks. That polarisation, against √3 times the remanent one of (111) HfO2 films with Ce, Y or Zr: 2.1 times as large on 5 values (mark 20%); the changes are 46% off; 2 of 2 go the right way. This missed our marks. A remanent value counts only the part of a film that is polar and switches."], "members": [{"member": "n = 0 (Zr32O64)", "r²SCAN+rVV10": 47.6, "r²SCAN": 45.0, "PBEsol": 48.6, "LDA": 51.2}, {"member": "n = 2 (Zr30Ti2O64)", "r²SCAN+rVV10": 44.7, "r²SCAN": 41.1, "PBEsol": 46.2, "LDA": 49.8}, {"member": "n = 4 (Zr28Ti4O64)", "note": "Its own record lists a doubt. The cell that is listed as the polar phase is strongly distorted, and lies 25% of the way to the tetragonal phase.", "r²SCAN": 34.3, "PBEsol": 41.8, "LDA": 48.3}]}, {"quantity": "the polarisation that reverses across the cation planes, in μC/cm²", "methods_and_checks": ["DFT, from structures that the learned potential PET-MAD proposed. Each semilocal functional has its own relaxations, and any other method is a single point on those of r²SCAN+rVV10. A film is a bulk cell, strained from its own composition's stress-free polar phase. The nearest checks against measurements follow, for r²SCAN+rVV10. The polarisation by the tetragonal route, against spontaneous ones inferred from Y-doped HfO2 films: 12% off on 3 values (mark 20%). This met our marks. That polarisation, against √3 times the remanent one of (111) HfO2 films with Ce, Y or Zr: 2.1 times as large on 5 values (mark 20%); the changes are 46% off; 2 of 2 go the right way. This missed our marks. A remanent value counts only the part of a film that is polar and switches."], "members": [{"member": "n = 0 (Zr32O64)", "r²SCAN+rVV10": 70.5, "r²SCAN": 72.5, "PBEsol": 70.2, "LDA": 69.4}, {"member": "n = 2 (Zr30Ti2O64)", "r²SCAN+rVV10": 74.3, "r²SCAN": 77.1, "PBEsol": 73.4, "LDA": 71.8}, {"member": "n = 4 (Zr28Ti4O64)", "note": "Its own record lists a doubt. The cell that is listed as the polar phase is strongly distorted, and lies 25% of the way to the tetragonal phase. In r²SCAN, the reversed state of the route across the cation planes distorted past our own limits for counting it as that phase, or changed its variant.", "PBEsol": 82.2, "LDA": 74.7}]}]}